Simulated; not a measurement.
{"formula": "Y4Ni3Pt", "space_group": "Pmm2", "property": "optical response and colour of a metal", "method": {"name": "r²SCAN", "program": "dft", "known_error": "In our tests on 21 metals, its reflectance near 633 nm missed the measured one by 4 percentage points in the median, but by 19 to 28 in copper, TiN and AuAl₂, and in an earlier test by 38 in VN."}, "notes": ["The spectrum is that of independent particles, without local fields or spin–orbit coupling. The free electrons' damping isn't calculated, but taken as 0.1 eV. The transitions between bands are smeared by 0.1 eV, and their lifetimes, which would smooth peaks and dips, are left out.", "A reflectance is a flat surface's at normal incidence, and the colour is that of its mirror reflection in daylight. They and ε are means over polarisations. The film is free-standing and has that mean ε, and the sunlight is AM1.5G. The sphere is far smaller than the wavelength, and a value for a range is a mean over photon energy.", "The lowest plasmon is taken as the first energy at which ε₁ rises through zero with an ε₂ under 2, or under 5 if that zero is sharp. The strongest peak of energy loss can lie far higher. Over 8 eV ε₁ often grazes zero, so the plasmon can be many eV wide, and another zero could have counted. Its energy hasn't been tested against measurement."], "structure": {"cell": {"a": 3.825, "b": 4.191, "c": 10.311}, "sites": [["Y", "1a", 0, 0, 0], ["Y", "1b", 0, 0.5, 0.2872], ["Y", "1c", 0.5, 0, 0.5037], ["Y", "1d", 0.5, 0.5, 0.7777], ["Ni", "1a", 0, 0, 0.708], ["Ni", "1b", 0, 0.5, 0.5751], ["Ni", "1c", 0.5, 0, 0.2231], ["Pt", "1d", 0.5, 0.5, 0.0658]], "relaxed_in": "r²SCAN", "starting_structure": "a calculated one from the Alexandria database"}, "values": {"unscreened_plasma_energy_of_free_electrons_eV": 4.04, "least_unscreened_plasma_energy_over_polarisations_eV": 2.62, "polarisation_of_plasmon_and_onset": "along b", "lowest_plasmon_eV": 12.98, "interband_onset_eV": null, "reflectance_percent": {"450 nm": 53, "550 nm": 56, "633 nm": 57, "650 nm": 58}, "permittivity_at_633_nm": {"ε1": -4.0, "ε2": 19}, "interband_ε2": {"0.5 eV": 39, "0.75 eV": 31, "1 eV": 30, "1.25 eV": 31, "1.5 eV": 27, "2 eV": 18, "3 eV": 11, "5 eV": 5.8}, "plasmonic_quality_−ε1/ε2_at_633_nm": 0.21, "colour_CIELAB": {"L*": 80, "a*": -1, "b*": 3, "C*": 3}, "sunlight_absorbed_by_an_opaque_piece_percent": 40, "daylight_through_a_10_nm_film_percent": 25, "width_of_hyperbolic_range_eV": 0.0, "absorption_of_a_small_sphere_in_water_um2_per_um3": {"400 to 700 nm": 18, "700 to 1350 nm": 5.2}, "mean_interband_ε2_from_800_to_2500_nm": 31}, "ground_state": {"method": "r²SCAN", "program": "dft", "energy_above_hull_meV_per_atom": 5, "magnetic_order": "none"}, "notes_on_the_results": {"notes": ["The free electrons' plasma energy is 4.04 eV (4.3 along a, 4.9 along b and 2.6 along c). The plasmon is given for light polarised along b, where the crystal conducts best. With the transitions between bands, the lowest plasmon lies at 12.98 eV, where that polarisation's ε₁ rises through zero and ε₂, with the free electrons' part, is 0.83.", "For light polarised along b, the ε₂ of the transitions between bands is already over 1 at 0.3 eV, the lowest energy that is looked at, so no onset is given. A clear window, in which it stays under 1 just above the plasmon, is looked for only where the plasmon lies under 5 eV.", "At 633 nm, depending on the polarisation, it reflects 54% along a, 62% along b and 56% along c, a contrast of 7 points by the unrounded values.", "The absorption of a small sphere of it in water has no strong, clear peak between 0.5 and 5 eV, but rises to 84 μm² per μm³ by 5 eV. The sphere's plasmon needs ε₁ near −3.5 and a small ε₂.", "From 0.47 eV to 1.21 eV, ε₁ is negative for one polarisation and positive for another. But to count as hyperbolic it has to be larger in size than ε₂ in both, and no such range is 0.05 eV wide. Within that stretch it comes nearest at 0.92 eV, where ε is −8.6 + 24i along a, −9.3 + 27i along b and 14 + 39i along c."]}, "run_times": {"this_property": ["r²SCAN single point with independent-particle optics (8 atoms, 336 k-points, 168-point k-mesh for the optics, 149 bands, k·p interpolation between the k-points): 1.8 min on 4 vCPUs (AMD EPYC)."]}}